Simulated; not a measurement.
{"formula": "Nb3Ru4Al", "space_group": "P4/mmm", "property": "plasma frequency and Fermi velocity", "method": {"name": "r²SCAN", "program": "The DFT code and BoltzTraP2 26.3.1", "known_error": "In our tests on 28 metals, its plasma frequencies missed the measured ones by 13% in the median and were mostly too high, most of all in the magnets Fe and FeSn, at 1.7 and 2.6 times the measured."}, "notes": ["BoltzTraP2 interpolated the bands from 1012 irreducible k-points. The sums over the Fermi surface are at 300 K, without spin–orbit coupling. The plasma frequency is Drude's, unscreened. All electrons are taken to have one mean free path λ, which isn't calculated. Correlations that make electrons heavier are left out.", "These are the figures of the magnetic order that is given, and can change much with that order."], "caution": "The crystal's structure or ground state is in some doubt; see the notes after the results.", "structure": {"cell": {"a": 3.086, "c": 12.798}, "sites": [["Nb", "1a", 0, 0, 0], ["Nb", "2g", 0, 0, 0.261], ["Ru", "2h", 0.5, 0.5, 0.1393], ["Ru", "2h", 0.5, 0.5, 0.3827], ["Al", "1b", 0, 0, 0.5]], "relaxed_in": "r²SCAN", "starting_structure": "a calculated one from the Alexandria database"}, "values": {"plasma_frequency_eV": 4.13, "rms_fermi_velocity_1e5_m_per_s": 4.5, "resistivity_times_mean_free_path_1e-16_ohm_m2": 15.1, "lowest_plasma_frequency_eV": 2.26, "highest_plasma_frequency_eV": 4.8, "resistivity_times_mean_free_path_along_best_axis_1e-16_ohm_m2": 11.3, "resistivity_times_mean_free_path_along_worst_axis_1e-16_ohm_m2": 44.0, "spin_polarisation_of_current_percent": -4}, "ground_state": {"method": "r²SCAN", "program": "dft", "energy_above_hull_meV_per_atom": 87, "magnetic_order": "ferromagnetic", "kind_of_order_is_decided_in_this_method": false}, "notes_on_the_results": {"notes": ["The plasma frequency is 4.80 eV in the ab plane and 2.26 along c, with a root mean square of 4.13.", "The resistivity times λ is 11.3 × 10⁻¹⁶ Ω m² in the ab plane and 44.0 along c, with a harmonic mean of 15.1.", "The mean plasma frequency is 2.87 eV for the majority spin and 2.98 eV for the minority spin, which add in squares. In these sums the two spins have 0.22 and 0.27 states per eV and atom, with root-mean-square velocities of 4.64 and 4.38 × 10⁵ m/s. With one relaxation time, the current's spin polarisation is 4%, in favour of the minority spin.", "The remaining notes are on the crystal's structure and ground state.", "The magnetic order is undecided, since the lowest states are too close to rank with confidence. DFT often gives a metal weak moments that the real one lacks, so this one's may not be real."]}, "run_times": {"this_property": ["r²SCAN single point with band energies, 8 runs (8 atoms, 784 k-points, spin-polarised): from 11 s (bands at 180 k-points) to 52 s (bands at 320 k-points) on 16 vCPUs, summing to 2.9 min.", "BoltzTraP2, band interpolation and Boltzmann transport, 4 runs (8 atoms): from 15 s (21 bands, 77 irreducible k-points) to 30 s (19 bands, 1,012 irreducible k-points) on 4 vCPUs (AMD EPYC), summing to 82 s.", "Together these used 52 vCPU-minutes."]}}